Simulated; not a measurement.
{"series": "A molecule breaks one of a surface atom's bonds (the etchant: H₂O₂; the proton's relay: none; the surface: Si(100)-(2×1), with one H on each dimer atom; the site: 1; the atom's end groups: H; the atom's bonds to the solid: 3; the atom's replaced neighbours: 1 Ge; the kind of bond: one to the solid)", "what_changes": "the bond", "about": "These values are gathered from the members' own records, and the series may have further members that aren't given here. A pair of members is compared in the methods that have both. The methods disagree on it if two put it in opposite orders, each by more than any stated margin, and it's otherwise too close to tell if one is within that margin. Signs are counted likewise. A percentage is null where the mean size is within the margin. Agreement between methods doesn't show that they're right.", "quantities": [{"quantity": "the adsorption energy, in eV", "methods_and_checks": ["Plane-wave PAW DFT on slabs in the DFT code, with no zero-point terms. A learned potential proposed the structures, r²SCAN+rVV10 converged them, and any other method is a single point on those. Where 17 saddles from the same search were set against experiments, mostly for small molecules on silicon and metals, r²SCAN+rVV10's energy from the gas was off by 0.38 eV on average (70% of their mean size), and too low in 16. Against seven measured activation energies of eliminations from silanes, halodisilanes and germanes in the gas, r²SCAN+rVV10 with zero-point terms was off by 0.18 eV on average (8%), and missed our mark on the changes between like reactions (0.28 eV off, or about 100% of their mean size). On those molecules ωB97M-V (7%) and CCSD(T) (5%) met our marks. The highest step of one atom's removal didn't predict the measured activation energies of eight whole etches of Si and SiO₂, and missed our mark. Three of those, all by halogens or their atoms, had a stage for which no path to a stable product was found, and the other five were off by 0.8 eV on average (about 80%). RPBE has no dispersion term, so can put a state that dispersion binds, as it does a large adsorbed molecule, far too high. The methods' agreement is therefore also counted without it."], "members": [{"member": "to *Ge (a back bond)", "note": "Its own record lists a doubt. A search for the etchant's first reaction there has a record of its own.", "r²SCAN+rVV10": -0.3, "HSE06-D3(BJ)": -0.27, "rev-vdW-DF2": -0.27, "RPBE": 0.15, "ωB97M-V": -0.3}, {"member": "to *Si (a back bond)", "note": "Its own record lists a doubt. A search for the etchant's first reaction there has a record of its own.", "r²SCAN+rVV10": -0.3, "HSE06-D3(BJ)": -0.27, "rev-vdW-DF2": -0.27, "RPBE": 0.15, "ωB97M-V": -0.3}, {"member": "to *SiH (a dimer bond)", "note": "Its own record lists a doubt. A search for the etchant's first reaction there has a record of its own.", "r²SCAN+rVV10": -0.31, "HSE06-D3(BJ)": -0.27, "rev-vdW-DF2": -0.27, "RPBE": 0.14, "ωB97M-V": -0.3}], "agreement": {"margin": 0.03, "all methods but RPBE": {"on_each_member's_sign": {"agree": 3, "disagree": 0}, "on_each_pair's_order": {"agree": 0, "disagree": 0, "too_close_to_tell": 3}}, "all methods": {"on_each_member's_sign": {"agree": 0, "disagree": 3}, "on_each_pair's_order": {"agree": 0, "disagree": 0, "too_close_to_tell": 3}}, "HSE06-D3(BJ) against r²SCAN+rVV10": {"on_each_member's_sign": {"agree": 3, "disagree": 0}, "on_each_pair's_order": {"agree": 0, "disagree": 0, "too_close_to_tell": 3}, "mean_difference": 0.0333, "mean_absolute_difference_as_percent_of_the_mean_size": 11.0, "mean_absolute_difference_in_changes_between_members_as_percent_of_their_mean_size": null}, "rev-vdW-DF2 against r²SCAN+rVV10": {"on_each_member's_sign": {"agree": 3, "disagree": 0}, "on_each_pair's_order": {"agree": 0, "disagree": 0, "too_close_to_tell": 3}, "mean_difference": 0.0333, "mean_absolute_difference_as_percent_of_the_mean_size": 11.0, "mean_absolute_difference_in_changes_between_members_as_percent_of_their_mean_size": null}, "ωB97M-V against r²SCAN+rVV10": {"on_each_member's_sign": {"agree": 3, "disagree": 0}, "on_each_pair's_order": {"agree": 0, "disagree": 0, "too_close_to_tell": 3}, "mean_difference": 0.00333, "mean_absolute_difference_as_percent_of_the_mean_size": 1.1, "mean_absolute_difference_in_changes_between_members_as_percent_of_their_mean_size": null}, "RPBE against r²SCAN+rVV10": {"on_each_member's_sign": {"agree": 0, "disagree": 3}, "on_each_pair's_order": {"agree": 0, "disagree": 0, "too_close_to_tell": 3}, "mean_difference": 0.45, "mean_absolute_difference_as_percent_of_the_mean_size": 148.4, "mean_absolute_difference_in_changes_between_members_as_percent_of_their_mean_size": null}}}, {"quantity": "the reaction energy, in eV", "methods_and_checks": ["Plane-wave PAW DFT on slabs in the DFT code, with no zero-point terms. A learned potential proposed the structures, r²SCAN+rVV10 converged them, and any other method is a single point on those. Where 17 saddles from the same search were set against experiments, mostly for small molecules on silicon and metals, r²SCAN+rVV10's energy from the gas was off by 0.38 eV on average (70% of their mean size), and too low in 16. Against seven measured activation energies of eliminations from silanes, halodisilanes and germanes in the gas, r²SCAN+rVV10 with zero-point terms was off by 0.18 eV on average (8%), and missed our mark on the changes between like reactions (0.28 eV off, or about 100% of their mean size). On those molecules ωB97M-V (7%) and CCSD(T) (5%) met our marks. The highest step of one atom's removal didn't predict the measured activation energies of eight whole etches of Si and SiO₂, and missed our mark. Three of those, all by halogens or their atoms, had a stage for which no path to a stable product was found, and the other five were off by 0.8 eV on average (about 80%). RPBE has no dispersion term, so can put a state that dispersion binds, as it does a large adsorbed molecule, far too high. The methods' agreement is therefore also counted without it."], "members": [{"member": "to *Ge (a back bond)", "note": "Its own record lists a doubt. A search for the etchant's first reaction there has a record of its own.", "r²SCAN+rVV10": -3.68, "HSE06-D3(BJ)": -3.51, "rev-vdW-DF2": -3.4, "RPBE": -2.73, "ωB97M-V": -3.72}, {"member": "to *Si (a back bond)", "note": "Its own record lists a doubt. A search for the etchant's first reaction there has a record of its own.", "r²SCAN+rVV10": -4.2, "HSE06-D3(BJ)": -4.02, "rev-vdW-DF2": -3.9, "RPBE": -3.19, "ωB97M-V": -4.3}, {"member": "to *SiH (a dimer bond)", "note": "Its own record lists a doubt. A search for the etchant's first reaction there has a record of its own.", "r²SCAN+rVV10": -5.31, "HSE06-D3(BJ)": -5.16, "rev-vdW-DF2": -5.0, "RPBE": -4.34, "ωB97M-V": -5.37}], "agreement": {"margin": 0.03, "all methods but RPBE": {"on_each_member's_sign": {"agree": 3, "disagree": 0}, "on_each_pair's_order": {"agree": 3, "disagree": 0}}, "all methods": {"on_each_member's_sign": {"agree": 3, "disagree": 0}, "on_each_pair's_order": {"agree": 3, "disagree": 0}}, "HSE06-D3(BJ) against r²SCAN+rVV10": {"on_each_member's_sign": {"agree": 3, "disagree": 0}, "on_each_pair's_order": {"agree": 3, "disagree": 0}, "mean_difference": 0.167, "mean_absolute_difference_as_percent_of_the_mean_size": 3.8, "mean_absolute_difference_in_changes_between_members_as_percent_of_their_mean_size": 1.8}, "rev-vdW-DF2 against r²SCAN+rVV10": {"on_each_member's_sign": {"agree": 3, "disagree": 0}, "on_each_pair's_order": {"agree": 3, "disagree": 0}, "mean_difference": 0.297, "mean_absolute_difference_as_percent_of_the_mean_size": 6.7, "mean_absolute_difference_in_changes_between_members_as_percent_of_their_mean_size": 1.8}, "ωB97M-V against r²SCAN+rVV10": {"on_each_member's_sign": {"agree": 3, "disagree": 0}, "on_each_pair's_order": {"agree": 3, "disagree": 0}, "mean_difference": -0.0667, "mean_absolute_difference_as_percent_of_the_mean_size": 1.5, "mean_absolute_difference_in_changes_between_members_as_percent_of_their_mean_size": 3.7}, "RPBE against r²SCAN+rVV10": {"on_each_member's_sign": {"agree": 3, "disagree": 0}, "on_each_pair's_order": {"agree": 3, "disagree": 0}, "mean_difference": 0.977, "mean_absolute_difference_as_percent_of_the_mean_size": 22.2, "mean_absolute_difference_in_changes_between_members_as_percent_of_their_mean_size": 3.7}}}]}